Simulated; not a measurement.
{"formula": "HfGeO4", "space_group": "I4_1/a", "property": "a first look at the mean thermal expansion and, from orthorhombic up, each axis's", "method": {"name": "quasi-harmonic phonons in a learned potential, starting from the crystal as relaxed in r²SCAN", "program": "the learned potential PET-MAD", "settings": {"potential": "PET-MAD"}, "run_in": "PET-MAD", "by_quantity": ["bulk modulus: PET-MAD, Reuss's bound at 300 K, on a structure that the potential relaxed and DFT didn't", "Grüneisen parameter: PET-MAD, quasi-harmonic to first order, on a structure that the potential relaxed and DFT didn't, at 300 K", "heat capacity: PET-MAD, quasi-harmonic to first order, at constant pressure, on a structure that the potential relaxed and DFT didn't, at 300 K", "linear thermal expansion: PET-MAD, quasi-harmonic to first order, on a structure that the potential relaxed and DFT didn't, at 300 K; a mean over directions", "mean linear thermal expansion: PET-MAD, quasi-harmonic to first order, on a structure that the potential relaxed and DFT didn't; a mean over directions"], "in_general": "The potential, not DFT, relaxes the crystal, whose phonons are calculated with it pulled and pushed. Grüneisen's relation gives the expansion, at the volume of 0 K. A potential's phonons can change erratically with strain. Which axis expands most is often wrong. The potential gives the forces and stresses. Our own scripts relax the crystal and take its compliance and force constants by finite differences, phonopy interpolates those, and the scripts sum over the modes.", "caveats": ["This first-order formula was chosen here over the full quasi-harmonic one because it matched measured expansions better, and this crystal may have been among those compared."]}, "caution": "Some of these results are doubtful; see the notes after them.", "structure": {"origin_choice": 2, "cell": {"a": 4.854, "c": 10.52}, "sites": [["Hf", "4a", 0, 0.25, 0.125], ["Ge", "4b", 0, 0.25, 0.625], ["O", "16f", 0.1725, 0.0183, 0.2933]], "relaxed_in": "r²SCAN", "starting_structure": "a measured one from the Crystallography Open Database"}, "values": {"mean_linear_thermal_expansion_at_300_K_by_a_learned_potential_in_10⁻⁶/K": 4.7, "mean_linear_thermal_expansion_from_300_to_1000_K_by_a_learned_potential_in_10⁻⁶/K": 6.1, "mean_Grüneisen_parameter_at_300_K_by_a_learned_potential": 1.13, "thermal_pressure_coefficient_at_300_K_by_a_learned_potential_in_MPa/K": 3.24, "Reuss_bulk_modulus_at_300_K_by_a_learned_potential_in_GPa": "225.8 (and 234.6 at 0 K without vibrations)", "heat_capacity_at_constant_pressure_at_300_K_by_a_learned_potential_in_J/(K·mol_of_atoms)": 18.0, "thermal_expansion_along_a_at_300_K_by_a_learned_potential_in_10⁻⁶/K": 3.6, "thermal_expansion_along_b_at_300_K_by_a_learned_potential_in_10⁻⁶/K": 3.6, "thermal_expansion_along_c_at_300_K_by_a_learned_potential_in_10⁻⁶/K": 7.0}, "notes_on_the_results": {"notes": ["Thermal expansion, quasi-harmonic to first order, in the learned potential PET-MAD, which learned r²SCAN. The potential itself relaxed the crystal, to 10.31 Å³ per atom, and every value here is for that structure, which DFT didn't relax. The phonons are on a dense mesh, with the crystal pulled and pushed a little. The axes are those of its cell in I4_1/a, with a = 4.86 and c = 10.50 Å. The values along them are very unsure: the length of our pulls alone can part two equivalent directions by 10 × 10⁻⁶/K, as it did when hcp Zr was treated as orthorhombic. It leaves out electrons, spins, defects, melting and other changes of phase, and any anharmonicity beyond the modes' shift with strain.", "At 300 K the mean linear coefficient is 4.7 × 10⁻⁶/K: 3.6 across c and 7.0 along c. The mean coefficient is 1.7 at 100 K, 3.5 at 200 K, 5.5 at 400 K, 5.9 at 500 K, 6.3 at 700 K, 6.6 at 1000 K and 6.7 at 1300 K, and averages 6.1 from 300 to 1000 K. The modes and the stiffness are kept as at 0 K, so a real crystal's coefficient usually rises further when hot.", "At 300 K the coefficient is the mean Grüneisen parameter, 1.13, times the heat capacity, 2.87 J/(K cm³), over three times the bulk modulus, 228.2 GPa by Reuss's bound, all at the volume that zero-point motion gives at 0 K. The first two multiply to the thermal pressure coefficient, by which the pressure rises at fixed volume: 3.24 MPa/K.", "The lowest third of the modes, at 170 cm⁻¹ on average and with 45% of their kinetic energy on Hf, have a Grüneisen parameter of 1.10, and add 2.0 × 10⁻⁶/K to the mean coefficient. For the middle third (373 cm⁻¹, 82% on O) those are 0.99 and 1.5, and for the highest (676 cm⁻¹, 93% on O) 1.43 and 1.3.", "If the cell were held, the thermal pressure would grow by 3.18 across c and 3.31 along c, in MPa/K. The compliances that turn that into strain, at the volume of 0 K, are S₁₁ + S₁₂ = 2.03, S₁₃ = −0.85 and S₃₃ = 3.74 per TPa.", "Zero-point motion changes the static crystal's volume by +0.64%, and warming to 300 K by a further +0.22%. That takes the bulk modulus from the static crystal's 234.6 GPa to 225.8. The heat capacity at 300 K is 18.0 J/(K·mol of atoms) at constant volume, and 18.0 at constant pressure."], "on_the_method": {"caveats": ["The phonons are on a dense mesh, with the crystal pulled and pushed a little. The axes are those of its cell in I4_1/a, with a = 4.86 and c = 10.50 Å. The values along them are very unsure: the length of our pulls alone can part two equivalent directions by 10 × 10⁻⁶/K, as it did when hcp Zr was treated as orthorhombic. It leaves out electrons, spins, defects, melting and other changes of phase, and any anharmonicity beyond the modes' shift with strain."]}}, "run_times": {"this_calculation": ["The learned potential PET-MAD, relaxation (12 atoms): 14 s on 4 vCPUs (AMD EPYC).", "The learned potential PET-MAD, relaxation, and quasi-harmonic phonons in supercells (12-atom unit cell): 1.9 min on 4 vCPUs (AMD EPYC).", "Together these used 8.5 vCPU-minutes."]}}